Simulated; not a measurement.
{"formula": "YCoSn", "space_group": "P-62m", "property": "altermagnetism and spin splitting", "method": {"name": "r²SCAN", "program": "dft", "known_error": "Its classing of a given order agreed with a second analysis for all 137 antiferromagnets in our tests, so it is as sure as the calculated order and structure."}, "notes": ["The values leave out spin–orbit coupling.", "The remaining notes are on the crystal's structure and ground state.", "r²SCAN puts the magnetic metals Cr, Fe and Co too low in energy beside many of their compounds, so one that has been made can seem unstable, most of all where that element is among its competing phases.", "r²SCAN can give a metal moments that are too large, or that the real one lacks, and can choose the wrong order."], "caution": "The crystal's structure or ground state is in some doubt; see the notes after the results.", "structure": {"cell": {"a": 7.308, "c": 3.929}, "sites": [["Y", "3f", 0.4006, 0, 0], ["Co", "1a", 0, 0, 0], ["Co", "2d", "1/3", "2/3", 0.5], ["Sn", "3g", 0.7468, 0, 0.5]], "relaxed_in": "r²SCAN", "starting_structure": "a calculated one from the Open Quantum Materials Database"}, "values": {"is_altermagnet": false, "largest_spin_moment_within_a_sphere_μB": 1.57, "best_other_order_less_best_altermagnet_meV_per_magnetic_atom": -39}, "ground_state": {"method": "r²SCAN", "program": "dft", "energy_above_hull_meV_per_atom": 133, "magnetic_order": "antiferromagnetic"}, "notes_on_the_results": {"notes": ["In the calculated order, spins are parallel out to 3.93 Å, and opposed in 1/3 of the Co2–Co2 pairs at 4.22 Å and in 1/3 at 5.77 Å. An element's sites are numbered as they come in the structure. The real crystal's pattern can be another.", "It isn't an altermagnet, since a translation takes one spin's atoms to the other's, which makes the two spins' bands the same at every k-point. Of the orders that were searched, the best altermagnet lies 39 meV per magnetic atom higher. That compares the best order of each sort on the structure and k-points of the search's rougher runs, and so leaves out what each gains by relaxing.", "The remaining notes are on the crystal's structure and ground state.", "Another structure of this formula, one from the Materials Project in space group Pnma, lies 67 meV per atom below the crystal.", "In its magnetic order, a distortion strains the crystal by up to 0.7% and shifts atoms by up to 0.04 Å, which is averaged out in the structure that is given."]}}